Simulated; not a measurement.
{"formula": "MgRhTeO6", "space_group": "P-31c", "property": "surface energy and work function", "of": {"face": "(1 0 -1 0)", "termination": "TeO2 (out of RhTeO4), with RhO2 (out of RhTeO4) at 1.38 Å and Mg2O4 at 2.91 Å beneath it as cut"}, "method": {"name": "r²SCAN on a slab", "program": "dft", "known_error": "In our r²SCAN tests on four faces of Fe and Ni, work functions were 0.25 to 1.0 eV too low, and Fe's mean surface energy matched measurement; other magnets' are untested."}, "notes": ["The slab was started in the crystal's magnetic order, and no other was tried at the face.", "The surface stress is rough: in our test on one face of a metal, it went from 0.8 to 1.9 N/m with the mesh and the thickness.", "The moments are sizes, for each element's outermost atoms, however deep those lie. Each is within a sphere whose radius is about 0.4 of its atom's shortest bond, so a change in that bond at the face changes the value by that alone.", "The cut isn't flat, but goes round some atoms.", "The cut breaks 8.8 Mg–O (2.14 Å) and 8.8 Te–O (1.94 Å) bonds per nm², for the two new faces together.", "The slab is bare and stoichiometric. A learned potential (PET-OMat) chose its cut and starting positions, from which r²SCAN relaxed it. A reconstruction may have been missed, and no other thickness was tried.", "The values leave out spin–orbit coupling.", "The remaining notes are on the crystal's structure and ground state.", "Without a U, r²SCAN can turn an insulating oxide or halide with moments into a metal.", "The magnetic orders were compared without spin–orbit coupling, which is strong on Rh, and can change which is lowest.", "r²SCAN can give a metal moments that are too large, or that the real one lacks, and can choose the wrong order."], "structure": {"cell": {"a": 5.1, "c": 8.914}, "sites": [["Mg", "2b", 0, 0, 0], ["Rh", "2c", "1/3", "2/3", 0.25], ["Te", "2d", "2/3", "1/3", 0.25], ["O", "12i", 0.0068, 0.3519, 0.6329]], "relaxed_in": "r²SCAN", "starting_structure": "a calculated one from the Alexandria database", "slab": {"atoms": 54, "thickness_A": 13.2, "surface_cell": {"a": 5.1, "b": 8.91, "gamma": 90.0}}}, "values": {"surface_energy_J_per_m2": 1.36, "work_function_eV": 5.66, "tensile_surface_stress_averaged_over_directions_N_per_m": -0.2, "outer_atoms_move_out_from_slab_middle_A": {"O": -0.27, "Te": -0.06}, "moment_within_spheres_of_topmost_atoms_μB": {"Rh": 0.52}, "their_moment_within_spheres_in_the_crystal_μB": {"Rh": 0.45}}, "ground_state": {"method": "r²SCAN", "program": "dft", "energy_above_hull_meV_per_atom": 57, "magnetic_order": "ferromagnetic"}, "run_times": {"this_property": ["The learned potential PET-OMat, first guess at the structure, which DFT may not use (18 atoms): 11 s on 4 vCPUs (AMD EPYC).", "The learned potential PET-OMat, screening and relaxations of candidate slabs, 4 runs: from 1.8 min (at most 96 atoms, 1 face) to 7.8 min (at most 96 atoms, 11 faces) on 16 vCPUs (AMD EPYC), summing to 19 min.", "r²SCAN relaxation in a fixed cell, 3 runs (spin-polarised, cell with vacuum): from 1.8 min (54 atoms, 40 k-points, 6 steps) to 5.6 min (72 atoms, 40 k-points, 6 steps) on 16 vCPUs, summing to 12 min.", "r²SCAN single point, 6 runs (spin-polarised): from 66 s (18 atoms, 1,155 k-points) to 6.3 min (72 atoms, 55 k-points, cell with vacuum) on 16 vCPUs, summing to 23 min.", "Together these used 14 vCPU-hours.", "These runs were for 3 cuts of its faces together."]}}